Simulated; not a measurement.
{"formula": "Ca5Bi3F", "space_group": "I4/mcm", "property": "point defect", "of": {"defect": "F vacancy"}, "method": {"name": "r²SCAN+rVV10 supercell at one k-point, searched from several starting structures in PBEsol, corrected for its size, and set against HSE06's band edges", "program": "VASP 6.6.1, with our DFT code for the band edges and the permittivity, and pydefect 0.10.1 for the correction", "known_error": "Seven anion vacancies' levels were 0.6 eV from measured ones on average; formation energies were 0.5 eV off for Schottky and Frenkel pairs, nearly all in halides, and a like calculation of neutral oxygen vacancies was 0.8 eV off."}, "notes": ["Charges from +1 to −1 were calculated, in a supercell of 72 atoms whose images lie 12.2 Å apart. There, at one mean-value k-point, away from Γ, VASP relaxed five defect structures with PBEsol, and then, with r²SCAN+rVV10, the best at each charge that the defect held. A relaxation stops, often at its first step in the second functional, once it is predicted to gain under 4 meV more in the first or 8 meV in the second, and that gain is counted. One that runs out of steps may have up to 50 meV left. The size correction (after Kumagai and Oba) uses a static permittivity of 18 to 25 by axis, from our DFT code's perturbation theory with r²SCAN. That functional gives this crystal a direct gap of only 0.48 eV, so the permittivity is a rough one, from a coarse k-mesh that avoids the points of high symmetry.", "F₂ is taken as no richer than at 1000 K and 1 bar, and all else is at 0 K.", "The remaining notes are on the crystal's structure and ground state.", "Without spin–orbit coupling, the gap in r²SCAN+rVV10 of a compound of Pb, Bi or Po can be far wider than the real one, as it is in PbTe and Bi₂Te₃.", "With spin–orbit coupling a gap in r²SCAN+rVV10 is usually too narrow, so it needn't be nearer the real one than the gap without."], "values": {"host_band_gap_eV": 0.42, "stable_charges": [0], "further_charges_may_be_stable": true, "transition_levels": [], "formation_energy_with_fermi_level_at_valence_band_top_eV": {"+1": 1.21, "0": 0.53, "-1": 1.02}, "formation_energy_with_fermi_level_in_mid_gap_eV": 0.53, "growth_for_these_energies": {"favours_the_defect": "most", "chemical_potentials_from_elements_at_0_K_eV": {"F": -6.18}, "in_equilibrium_with": ["solid Ca₅Bi₃ from the Materials Project"]}, "opposite_growth": {"chemical_potentials_from_elements_at_0_K_eV": {"F": -5.7}, "in_equilibrium_with": ["solid Ca₅Bi₄ from our own calculations", "solid Ca₂BiF₂ from Alexandria"], "adds_to_formation_energy_eV": 0.48}, "unpaired_electrons": {"0": 1}}, "structure": {"cell": {"a": 8.601, "c": 13.937}, "sites": [["Ca", "4c", 0, 0, 0], ["Ca", "16l", 0.1466, 0.6466, 0.1421], ["Bi", "4a", 0, 0, 0.25], ["Bi", "8h", 0.3429, 0.8429, 0], ["F", "4b", 0, 0.5, 0.25]], "relaxed_in": "r²SCAN+rVV10", "starting_structure": "a guess, made by putting other elements into another crystal's structure, and relaxing or resizing it with learned potentials"}, "ground_state": {"method": "r²SCAN+rVV10", "program": "our DFT code", "energy_above_hull_meV_per_atom": 0, "magnetic_order": "none"}, "notes_on_the_results": {"notes": ["Aligned by the mean electrostatic potential, HSE06's valence-band top lies 0.10 eV below r²SCAN+rVV10's, and its conduction-band bottom 0.09 eV below r²SCAN+rVV10's, whose gap is 0.41 eV with the supercell's settings. Spin–orbit coupling is left out, and may narrow that gap by up to about 1 eV. Unless it is said below, a deep level stays put while those edges move, so its depth changes by that edge's shift.", "The defect is neutral at every Fermi level, with no level in the gap. No negative state was found to be stable in the gap (though the crossing (0/−1) lies only 0.06 eV inside the conduction band).", "At a charge of 0, with one unpaired electron and 57% of the atoms' spin on four Ca, its 4 nearest Ca (at first 2.33 Å away) move about 0.05 Å outwards.", "At a charge of +1, where it isn't stable, the last carriers may be the band's own, which only so small a cell holds near the defect. In our runs such a defect very seldom keeps an odd electron at every Fermi level, so another stable charge and its level may well have been missed."]}, "run_times": {"this_property": ["Our DFT code, r²SCAN single point, 2 runs (18 atoms): 12 s (16 k-points) and 19 s (75 k-points) on 4 vCPUs (AMD EPYC).", "Our DFT code, r²SCAN single point with band energies (18 atoms, 75 k-points, bands at 49 k-points): 19 s on 16 vCPUs (AMD EPYC).", "Our DFT code, r²SCAN single point with band energies (18 atoms, 75 k-points, bands at 3 k-points): 18 s on 4 vCPUs (AMD EPYC).", "Our DFT code, HSE06 single point with band energies (18 atoms, 32 k-points, bands at 1 k-point): 2.6 min on 16 vCPUs (AMD EPYC).", "Our DFT code, r²SCAN single point with band energies (18 atoms, 75 k-points, bands at 4 k-points): 16 s on 4 vCPUs (AMD EPYC).", "Our DFT code, r²SCAN DFPT permittivity and Born charges with their ground state (18 atoms, 16 k-points): 2.9 min on 16 vCPUs (AMD EPYC).", "Our DFT code, r²SCAN DFPT Γ-point phonons with their ground state (18 atoms, 16 k-points): 18 min on 16 vCPUs (AMD EPYC).", "pydefect, finite-size charge corrections, 5 runs: 3 s each on 4 vCPUs (AMD EPYC), summing to 15 s.", "Its runs, timed or not, include those on the perfect crystal, and any on an element, but not those behind its hull of competing phases."]}}